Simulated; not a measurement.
{"film": "amorphous In–Ga oxide (In:Ga = 1:2)", "defect": "an oxygen vacancy", "method": "Plane-wave PAW DFT in VASP 6.6.1, with the potentials In_d, Ga_d_GW, Zn, O and H, at 450 eV, in a periodic amorphous cell of about 72 metal atoms, made self-consistent at the one k-point (¼, ¼, ¼). Each run begins with a rough one in PBEsol, which in a charged cell gives a BRMIX warning, as it starts from neutral atoms. Every run is a single point at a structure that r²SCAN relaxed in our DFT code, in a cell that a learned potential had quenched. A defect's structure is a minimum from a search about one site. It needn't be the lowest there, nor its charge the stable one. The cell has one defect for about 100 O, and a uniform background cancels any charge. Its O are matched to the perfect film's by the least movement, which also names any vacant site, and a distance from the defect is from the nearest of that site and its H. r²SCAN and LAK are meta-GGAs, and HSE06 is a screened hybrid. A hyperfine coupling, as ESR or ENDOR sees it, is between the cell's one unpaired electron and a nucleus, with the atoms at rest, scalar relativity and no spin–orbit coupling. It has an isotropic (Fermi contact) part and a dipolar one, and its principal values include both. The core's polarisation is included for O, and left out for the metals. The nuclear g-factors are 5.586 for ¹H, −0.758 for ¹⁷O, 1.231 for ¹¹⁵In, 1.344 for ⁶⁹Ga and 0.350 for ⁶⁷Zn, from PySCF's table. An atom's spin is that within its own sphere, so the atoms' spins add up to less than one, and H's small sphere holds only about 37% of a neutral H atom's. The spread is the share of the atoms over which the spin lies, by the participation ratio of their spins' sizes. The pattern's standard deviation is that in field of all the ESR lines together, resolved splittings included, from the couplings of all the cell's In, Ga and H, taken as those isotopes, over all directions, at a g of 2 and in a much greater field. It isn't one line's width, and where one nucleus gives most of it, ESR may see separate lines. In, Ga and Zn count as bonded to O within 2.65, 2.35 and 2.5 Å, and to H within 2.45, 2.2 and 2.25, and H to O within 1.3.", "film's_making": "The film is modelled by 8 cubic, periodic and stoichiometric cells of 180 atoms, with no surface and no hydrogen of their own. A learned potential cooled each from a melt, at 10 K/ps from 1,900 to 700 K, at no pressure. r²SCAN relaxed the cells to zero pressure, though a cube keeps a shear stress of about 1 GPa, and aged them: it put a vacancy (neutral, and +2) or a proton at each O, or a hydride beside each metal atom, relaxed, undid that and relaxed again, and kept any form that was over 0.04 eV lower with no O–O or metal–metal bond. A wider search can still find lower ones. A sputtered or ALD film isn't made so, and its structure may differ.", "known_errors": "Such a form is almost never the stable one, and many sites have none. Of about 2,100, 99% lay over the mean of the two neighbouring charges in HSE06, and a neutral H atom by 1.7 to 3.2 eV. In eight small radicals in r²SCAN, each element's largest principal values were on average within 3% of those of PySCF with all electrons. In another, whose spin lies in a p orbital of O, r²SCAN's isotropic part there was 50% too large, and HSE06's 4%. At a Zn with spin in its d shell, the core's term that is left out can exceed the isotropic coupling. In six defects' cells in r²SCAN, four k-points moved the largest isotropic coupling by at most 3%, though in three the gap closed, so a larger cell, which wasn't tried, might not hold the electron so. LAK's and HSE06's values are at r²SCAN's structure, and would differ at their own. No second code has repeated a film.", "lab_check": "Against the largest principal values at ten nuclei, of interstitial Zn in ZnSe, H in CaF₂, muonium in MgO and the radicals ZnH, GaO and InO, HSE06's median miss was 5%, with eight within 30%, which passes our bars of 15% and three quarters. r²SCAN's was 5%, and LAK's 6%. But the only Ga and In among them, in GaO and InO, were 46 and 68% too small in HSE06, 30 and 44% in r²SCAN, and 10 and 12% in LAK. We found no measured coupling of a vacancy, or in a film.", "series": "Hyperfine couplings: oxygen vacancies in amorphous In–Ga oxide (In:Ga = 1:2)", "cell": {"name": "cell 6, site 169", "atoms_with_no_defect": "In24 Ga48 O108", "side_Å": 13.07, "film's_density_g/cm³": 5.82}, "charge": "+1", "metals_about_the_vacant_site_in_the_perfect_film": "Ga3", "atoms_within_4_Å_of_the_defect_or_described_below,_by_their_numbers_in_this_cell,_xyz_in_Å": "the vacant site: 0.00 0.00 0.00; Ga 70: 1.73 -0.40 -0.22; Ga 53: 0.02 1.13 -1.71; Ga 37: -0.15 -0.16 2.14; O 131: 1.20 -1.21 1.41; O 115: -0.47 2.47 -0.49; O 83: -1.80 0.48 1.79; O 145: 1.05 -1.99 -1.28; O 152: 2.12 1.44 0.40; O 159: -1.42 -2.32 0.56; O 101: -1.35 -1.28 -2.29; In 0: 0.51 -3.18 0.57; O 112: 0.95 1.10 3.00; O 157: 1.70 1.64 -2.41; Ga 67: -2.27 -2.28 -1.09; O 128: -1.19 1.45 -2.99; Ga 29: 0.96 3.41 0.23; O 142: 3.47 -0.82 -0.71; Ga 40: 0.24 -2.21 -3.08; Ga 35: 2.43 1.94 2.23; O 132: -0.63 -1.12 3.66; Ga 58: -3.35 1.44 1.45; In 14: -1.49 4.17 -1.36; In 13: 1.44 3.86 -3.00", "electrons": "one more than O²⁻, OH⁻, H⁻ and H₂ need", "spin's_spread": {"r²SCAN": 0.042, "LAK": 0.042, "HSE06": 0.039}, "atom_with_the_most_spin_in_its_sphere": {"r²SCAN": "Ga 53", "LAK": "Ga 53", "HSE06": "Ga 53"}, "nuclei,_which_are_any_H_and_the_atoms_with_the_most_spin_or_contact_density": [{"nucleus": "⁶⁹Ga of atom 53", "neighbours": "O at 1.79, 1.88 and 1.89 Å; nearest metal Ga at 2.73 Å", "from_the_defect_Å": 2.04, "in_the_perfect_film": "O at 1.79, 1.84, 1.87 and 1.90 Å; nearest metal Ga at 2.76 Å", "moved_from_there_Å": 0.32, "spin_in_s,_p_and_d": {"r²SCAN": "0.083 0.098 0.007", "LAK": "0.086 0.099 0.006", "HSE06": "0.086 0.101 0.009"}, "isotropic_coupling_MHz": {"r²SCAN": 1597, "LAK": 1644, "HSE06": 1628}, "principal_values_MHz": {"r²SCAN": [1532, 1535, 1724], "LAK": [1574, 1577, 1780], "HSE06": [1560, 1563, 1760]}}, {"nucleus": "⁶⁹Ga of atom 70", "neighbours": "O at 1.85, 1.90, 1.99 and 2.03 Å; nearest metal Ga at 2.73 Å", "from_the_defect_Å": 1.8, "in_the_perfect_film": "O at 1.87, 1.89, 2.00, 2.02, 2.08 and 2.25 Å; nearest metal Ga at 2.76 Å", "moved_from_there_Å": 0.16, "spin_in_s,_p_and_d": {"r²SCAN": "0.044 0.053 0.014", "LAK": "0.044 0.053 0.013", "HSE06": "0.047 0.056 0.015"}, "isotropic_coupling_MHz": {"r²SCAN": 851, "LAK": 845, "HSE06": 874}, "principal_values_MHz": {"r²SCAN": [811, 813, 929], "LAK": [802, 804, 931], "HSE06": [833, 834, 955]}}, {"nucleus": "¹⁷O of atom 157", "neighbours_(and_how_many_O_each_metal_has)": "Ga at 1.89 Å (3 O), In at 2.12 Å (5 O), In at 2.31 Å (5 O), In at 2.38 Å (6 O)", "from_the_defect_Å": 3.38, "in_the_perfect_film": "Ga at 1.90 Å (4 O), Ga at 2.02 Å (6 O), In at 2.08 Å (5 O), In at 2.49 Å (6 O)", "moved_from_there_Å": 0.96, "spin_in_s,_p_and_d": {"r²SCAN": "0.006 0.075 0.000", "LAK": "0.006 0.076 0.000", "HSE06": "0.006 0.074 0.000"}, "isotropic_coupling_MHz": {"r²SCAN": -52.9, "LAK": -56.2, "HSE06": -53.0}, "principal_values_MHz": {"r²SCAN": [-37.9, -38.2, -82.6], "LAK": [-41.9, -42.4, -84.4], "HSE06": [-37.9, -38.2, -82.8]}}, {"nucleus": "¹⁷O of atom 145", "neighbours_(and_how_many_O_each_metal_has)": "Ga at 1.98 Å (5 O), Ga at 2.03 Å (4 O), In at 2.23 Å (7 O), In at 2.27 Å (5 O)", "from_the_defect_Å": 2.59, "in_the_perfect_film": "Ga at 1.93 Å (5 O), In at 2.16 Å (7 O), In at 2.17 Å (5 O), Ga at 2.25 Å (6 O)", "moved_from_there_Å": 0.15, "spin_in_s,_p_and_d": {"r²SCAN": "0.007 0.071 0.000", "LAK": "0.007 0.074 0.000", "HSE06": "0.007 0.069 0.000"}, "isotropic_coupling_MHz": {"r²SCAN": -59.7, "LAK": -62.9, "HSE06": -59.2}, "principal_values_MHz": {"r²SCAN": [-45.6, -45.8, -87.8], "LAK": [-49.0, -49.4, -90.2], "HSE06": [-45.3, -45.4, -87.0]}}, {"nucleus": "¹¹⁵In of atom 14", "neighbours": "O at 2.04, 2.13, 2.13, 2.15 and 2.16 Å; nearest metal Ga at 3.01 Å", "from_the_defect_Å": 4.63, "in_the_perfect_film": "O at 2.05, 2.10, 2.13, 2.16 and 2.17 Å; nearest metal Ga at 3.01 Å", "moved_from_there_Å": 0.17, "spin_in_s,_p_and_d": {"r²SCAN": "0.003 0.002 0.001", "LAK": "0.002 0.002 0.001", "HSE06": "0.002 0.002 0.001"}, "isotropic_coupling_MHz": {"r²SCAN": 78.6, "LAK": 65.5, "HSE06": 67.8}, "principal_values_MHz": {"r²SCAN": [76.2, 76.5, 83.2], "LAK": [63.0, 63.2, 70.4], "HSE06": [65.4, 65.6, 72.5]}}, {"nucleus": "¹¹⁵In of atom 13", "neighbours": "O at 2.01, 2.03, 2.05, 2.27 and 2.31 Å; nearest metal Ga at 3.00 Å", "from_the_defect_Å": 5.1, "in_the_perfect_film": "O at 2.00, 2.06, 2.12, 2.13 and 2.36 Å; nearest metal Ga at 2.97 Å", "moved_from_there_Å": 0.8, "spin_in_s,_p_and_d": {"r²SCAN": "0.002 0.001 0.001", "LAK": "0.001 0.001 0.001", "HSE06": "0.002 0.001 0.001"}, "isotropic_coupling_MHz": {"r²SCAN": 50.3, "LAK": 40.9, "HSE06": 40.8}, "principal_values_MHz": {"r²SCAN": [47.9, 48.3, 54.7], "LAK": [38.4, 38.7, 45.7], "HSE06": [38.4, 38.7, 45.1]}}], "ESR_pattern's_standard_deviation_mT": {"whole": {"r²SCAN": 73.2, "LAK": 74.5, "HSE06": 74.5}, "without_the_nucleus_that_adds_most": {"r²SCAN": 35.8, "LAK": 35.0, "HSE06": 36.2}}, "run_times": ["r²SCAN single point with spin, and hyperfine couplings, in VASP (179 atoms): 1,930 s on 16 vCPUs (Intel Xeon).", "LAK single point with spin, and hyperfine couplings, in VASP (179 atoms): 1,892 s on 16 vCPUs (Intel Xeon).", "HSE06 single point with spin, and hyperfine couplings, in VASP (179 atoms): 4,397 s on 32 vCPUs (AMD EPYC)."]}